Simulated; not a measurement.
{"material": "amorphous B₅₃Si₄₇ at 2.061 g/cm³", "family": "covalent amorphous films", "design": {"base": "Si", "second": "B", "second_percent": 53, "third": null, "third_percent": 0, "fourth": null, "fourth_percent": 0, "packing": 87}, "nominal_atomic_percent": {"B": 53.0, "Si": 47.0}, "method": "One cell of this glass, which learned potentials quenched from the melt and DFT then relaxed. One cell's values scatter about the glass's. Springs hindered gas molecules from forming while it was hot, and where there is Si they also hinder any O from bonding to C or H. The density is an input. So fast a quench leaves far more dangling bonds than a real film has, and the composition may really crystallise or unmix. VASP then calculated the cells in r²SCAN+rVV10 at one k-point, without spin. A cell counts as relaxed if no force is over 0.15 eV/Å. A learned potential proposes how the ions follow a strain or a field, and directions in which it slides are pinned. That can leave one cell's modulus a fifth too high. The moduli are Voigt's averages, an upper bound. Neighbours are counted within 0.4 Å of the sum of their covalent radii but not across four-membered rings, and their means are over the atoms other than hydrogen. The mean bond length averages each kind of bond's median, and leaves out bonds to hydrogen. The formation energy is from the elements' crystals and molecules, whose runs had their own cutoff and k-meshes, with no correction. The electrons' responses are plain r²SCAN's. The spectrum is of independent electrons on a finer mesh, with the empty bands raised by HSE06's shift. The index is at 633 nm, from ε∞ in a finite field, with that spectrum's dispersion. A defect's absorption can pull a cell's index below √ε∞.", "check_against_measurements": {"summary": "Against measurements on deposited films, at their measured densities, this method's mean error, and its root-mean-square error in a change, were: Young's modulus 15% high and 31% (9 cases, and 4 with no value); index 31% high and 76% (10 cases, and 7 with no value); dielectric constant κ 4% low and 23% (13 cases, and 1 with no value). Over amorphous materials of all sorts, they were 1% high and 2% for 50 bond lengths, and 1% high and 13% for 53 coordination numbers. The index did no better than predicting no change. No formation energy or thermal conductivity was compared.", "properties": {"Young's modulus": {"bar": "missed, with an error in a change of 31%, against a bar of 22% and 143% for predicting no change", "least_change_taken_as_resolved": "37%"}, "dielectric constant κ": {"bar": "missed, with an error in a change of 23%, against a bar of 15% and 40% for predicting no change", "least_change_taken_as_resolved": "27%"}, "mean bond length": {"bar": "missed, with an error in a change of 2.7% among films, against a bar of 2% and 22% for predicting no change", "least_change_taken_as_resolved": "4%"}, "mean coordination number": {"bar": "missed, with an error in a change of 13% (15% among films), against a bar of 10% and 69% for predicting no change", "least_change_taken_as_resolved": "17%"}}, "failed": {"refractive index": "an error in a change of 76%, against a bar of 3.5% and 18% for predicting no change"}}, "atoms_in_the_cell": {"B": 54, "Si": 48}, "density_g_per_cm3": 2.061, "youngs_modulus_gpa": 144.257, "mean_coordination": 4.902, "mean_bond_length_angstrom": 2.022, "formation_energy_ev_per_atom": 0.28, "pressure_gpa": -5.3, "bulk_modulus_gpa": 72.844, "shear_modulus_gpa": 61.652, "failures": [], "structure_from_the_learned_potential": {"cubic_cell_side_angstrom": 11.589, "positions_angstrom": {"B": [[1.277, 4.686, 5.299], [8.469, 4.465, 6.416], [5.539, 9.764, 1.728], [10.85, 2.64, 4.315], [2.243, 4.932, 6.872], [5.709, 1.816, 3.338], [5.377, 1.189, 1.567], [2.734, 7.168, 4.24], [8.054, 6.987, 0.911], [6.399, 6.924, 0.39], [1.949, 7.685, 5.835], [4.15, 1.252, 2.778], [2.705, 4.168, 4.007], [7.818, 11.293, 3.022], [4.358, 10.066, 3.064], [4.331, 4.682, 4.557], [5.848, 9.191, 3.378], [10.185, 4.467, 6.708], [7.703, 6.362, 10.863], [11.428, 3.682, 5.576], [4.371, 6.435, 4.594], [1.638, 5.465, 3.606], [3.097, 3.964, 5.687], [3.679, 7.335, 5.911], [6.394, 4.057, 0.427], [6.804, 0.524, 4.174], [8.084, 4.066, 1.04], [9.921, 0.908, 6.484], [7.254, 9.748, 2.462], [5.622, 5.512, 1.076], [3.368, 5.707, 3.364], [2.782, 10.697, 1.985], [7.055, 10.28, 4.171], [8.331, 5.557, 1.983], [7.039, 1.189, 2.458], [3.977, 5.501, 6.265], [9.999, 1.205, 4.762], [9.094, 3.37, 7.69], [9.71, 4.16, 4.88], [1.041, 6.604, 4.747], [2.678, 6.677, 7.186], [4.381, 11.257, 1.8], [6.141, 5.482, 10.993], [8.926, 5.55, 0.297], [9.13, 2.655, 4.03], [7.735, 4.593, 10.935], [7.678, 2.907, 6.695], [7.115, 7.648, 5.719], [6.789, 6.408, 2.08], [1.112, 6.247, 6.462], [6.752, 4.64, 2.115], [11.399, 1.68, 5.729], [7.896, 3.504, 5.03], [5.302, 10.292, 4.632]], "Si": [[6.199, 7.226, 3.885], [6.576, 9.201, 9.75], [3.134, 7.749, 11.512], [6.122, 3.763, 3.885], [4.643, 0.626, 4.671], [11.133, 2.762, 7.501], [9.709, 8.259, 7.886], [8.627, 2.389, 2.033], [10.94, 6.0, 0.18], [8.154, 3.314, 9.446], [0.505, 5.761, 9.653], [6.811, 11.279, 1.098], [1.678, 9.152, 1.158], [2.371, 4.069, 0.687], [2.762, 2.796, 2.555], [5.828, 2.624, 7.57], [11.062, 7.367, 3.691], [4.564, 5.286, 9.701], [9.83, 11.346, 3.352], [11.027, 6.207, 7.534], [3.695, 5.844, 1.387], [5.327, 8.588, 0.089], [7.88, 7.367, 9.08], [2.54, 9.035, 3.411], [7.37, 6.132, 7.014], [2.106, 0.591, 3.234], [0.399, 4.792, 1.987], [5.399, 4.977, 7.577], [9.182, 10.698, 7.357], [0.18, 2.402, 2.496], [1.555, 3.872, 8.598], [8.279, 9.319, 5.543], [3.642, 2.017, 6.291], [7.814, 11.125, 9.3], [9.773, 5.498, 3.376], [10.507, 9.446, 4.577], [8.758, 8.848, 1.276], [1.591, 0.567, 5.604], [5.295, 8.574, 5.787], [3.324, 3.356, 10.291], [5.357, 2.368, 11.483], [6.62, 1.602, 9.593], [8.068, 1.435, 5.432], [2.686, 6.737, 9.336], [8.817, 10.889, 11.472], [1.229, 9.67, 5.333], [10.277, 0.848, 1.327], [11.115, 8.122, 1.421]]}}, "structure_relaxed_by_dft": {"cubic_cell_side_angstrom": 11.589, "positions_angstrom": {"B": [[1.293, 4.702, 5.321], [8.473, 4.429, 6.435], [5.516, 9.815, 1.779], [10.859, 2.645, 4.266], [2.25, 4.922, 6.853], [5.71, 1.831, 3.302], [5.423, 1.13, 1.563], [2.818, 7.225, 4.292], [8.036, 6.998, 0.912], [6.373, 6.974, 0.399], [2.0, 7.696, 5.874], [4.158, 1.239, 2.749], [2.767, 4.203, 3.968], [7.874, 11.281, 3.061], [4.464, 9.982, 3.301], [4.348, 4.694, 4.526], [5.971, 9.135, 3.427], [10.199, 4.475, 6.691], [7.677, 6.394, 10.866], [11.454, 3.682, 5.565], [4.419, 6.481, 4.651], [1.621, 5.427, 3.633], [3.125, 3.986, 5.675], [3.811, 7.356, 6.029], [6.354, 4.068, 0.421], [6.815, 0.471, 4.198], [8.056, 4.07, 1.014], [9.885, 0.992, 6.527], [7.305, 9.726, 2.487], [5.595, 5.539, 1.091], [3.404, 5.75, 3.395], [2.515, 10.807, 1.741], [7.146, 10.222, 4.209], [8.323, 5.561, 1.976], [7.067, 1.179, 2.467], [4.02, 5.496, 6.256], [10.021, 1.204, 4.75], [9.125, 3.355, 7.684], [9.726, 4.153, 4.866], [1.111, 6.622, 4.726], [2.668, 6.738, 7.212], [4.162, 11.221, 1.992], [6.094, 5.511, 10.995], [8.903, 5.547, 0.28], [9.133, 2.654, 3.999], [7.689, 4.609, 10.92], [7.628, 2.903, 6.636], [7.135, 7.609, 5.811], [6.783, 6.422, 2.12], [1.142, 6.295, 6.496], [6.738, 4.649, 2.101], [11.421, 1.718, 5.687], [7.893, 3.492, 4.994], [5.468, 10.124, 4.805]], "Si": [[6.216, 7.235, 3.957], [6.165, 9.127, 9.145], [3.105, 7.777, 11.506], [6.119, 3.756, 3.866], [4.714, 0.474, 4.604], [11.155, 2.75, 7.474], [9.572, 8.268, 7.802], [8.616, 2.402, 2.003], [10.934, 5.957, 0.157], [8.1, 3.341, 9.404], [0.494, 5.737, 9.63], [6.895, 11.242, 1.149], [1.624, 9.185, 1.114], [2.403, 4.09, 0.694], [2.787, 2.795, 2.561], [5.791, 2.607, 7.528], [11.102, 7.376, 3.707], [4.523, 5.295, 9.71], [9.888, 11.32, 3.355], [11.009, 6.237, 7.509], [3.663, 5.905, 1.401], [5.286, 8.646, 11.578], [7.799, 7.376, 9.081], [2.605, 9.112, 3.411], [7.385, 6.065, 7.093], [1.964, 0.631, 3.111], [0.368, 4.831, 2.032], [5.392, 4.95, 7.608], [9.176, 10.749, 7.392], [0.183, 2.446, 2.417], [1.544, 3.864, 8.581], [8.383, 9.318, 5.621], [3.645, 1.961, 6.166], [7.685, 11.006, 9.242], [9.775, 5.517, 3.376], [10.561, 9.439, 4.587], [8.801, 8.827, 1.26], [1.596, 0.565, 5.567], [5.439, 8.694, 6.462], [3.306, 3.337, 10.287], [5.351, 2.322, 11.446], [6.605, 1.557, 9.539], [8.088, 1.447, 5.375], [2.67, 6.77, 9.333], [8.784, 10.816, 11.396], [1.273, 9.672, 5.336], [10.25, 0.848, 1.319], [11.12, 8.088, 1.449]]}}, "run_times": ["melt and quenches on learned NEPs in LAMMPS, and an anneal on PET-MAD-S 1.6, 6 runs (98 to 102 atoms): 4,674 to 7,760 s each on 4 vCPUs (AMD EPYC).", "r²SCAN+rVV10 relaxation in VASP, 6 runs (98 to 102 atoms): 407 to 1,359 s each on 16 vCPUs (AMD EPYC, Intel Xeon).", "r²SCAN response to a field in VASP, 3 runs (98 to 102 atoms): 1,373 to 1,684 s each on 16 vCPUs (AMD EPYC).", "r²SCAN+rVV10 force constants in VASP, 3 runs (98 to 102 atoms): 417 to 725 s each on 16 vCPUs (AMD EPYC).", "r²SCAN+rVV10 elastic constants in VASP, 6 runs (98 to 102 atoms): 699 to 1,069 s each on 16 vCPUs (AMD EPYC).", "HSE06 levels in VASP, 4 runs (98 to 102 atoms): 65 to 90 s each on 16 vCPUs (AMD EPYC, Intel Xeon).", "r²SCAN optical spectrum in VASP, 4 runs (98 to 102 atoms): 278 to 371 s each on 16 vCPUs (AMD EPYC).", "r²SCAN response to a field in VASP, with no result: 68 s on 16 vCPUs (AMD EPYC)."]}